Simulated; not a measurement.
{"formula": "Hf9W4Fe", "space_group": "P6_3/mmc", "property": "magnetic ground state among collinear orders", "method": {"name": "r²SCAN", "program": "dft", "known_error": "On metals of V to Ni other than oxides and halides in our tests, it told rightly whether a magnet has a net moment or is an antiferromagnet in 82 of 96, made strong magnets' net moments 14% too large on average, and gave moments to 13 of 22 that have no magnetic order. Its competing phases and elements may have used any of our builds. Put on one zero, their energies agreed within 0.13 meV per atom in nine of ten, but about one magnetic run in fifty ended in another state."}, "notes": ["The moments are spins alone, and a site's is that within a sphere whose radius is about 0.4 of its atom's shortest bond.", "A label such as W2 counts that element's sites, in the structure's order.", "The values with spin–orbit coupling rest on a further run, with no atom moved and the spins started along c. All the others leave it out.", "r²SCAN puts the magnetic metals Cr, Fe and Co too low in energy beside many of their compounds, so one that has been made can seem unstable, most of all where that element is among its competing phases.", "Plain r²SCAN's moments in the antiferromagnetic metals that we tested were about right where the measured ones are large, but 1 to 2 μB too high where those are about 2 μB or less. Plain r²SCAN also gives moments, small or large, to many metals that have no magnetic order."], "caution": "Some of these results are doubtful; see the notes after them.", "values": {"magnetic_order": "antiferromagnetic", "kind_of_order_is_decided_in_this_method": false, "net_moment_μB_per_formula_unit": 0.0, "site_moments_μB": {"W2": [0.04, -0.04, 0.0], "Fe": [1.29, -1.29]}, "with_spin_orbit": {"sizes_of_spin_moments_μB": {"Fe": 1.21}}, "without_it_on_the_same_k_points": {"sizes_of_spin_moments_μB": {"Fe": 1.28}}, "list_of_orders": [{"order": "the ground state's order (spins opposed in half of the Fe–Fe pairs at 6.55 Å)", "energy_meV_per_magnetic_atom": -0.9}, {"order": "spins opposed in 2/3 of the Fe–Fe pairs at 6.55 Å", "energy_meV_per_magnetic_atom": -0.8}, {"order": "parallel spins", "energy_meV_per_magnetic_atom": 0}, {"order": "spins opposed in all of the Fe–Fe pairs at 6.55 Å", "energy_meV_per_magnetic_atom": 6.6}]}, "structure": {"cell": {"a": 8.68, "c": 8.441}, "sites": [["Hf", "6h", 0.5406, 0.0812, 0.25], ["Hf", "12k", 0.201, 0.402, 0.0592], ["W", "2a", 0, 0, 0], ["W", "6h", 0.8887, 0.7774, 0.25], ["Fe", "2c", "1/3", "2/3", 0.25]], "relaxed_in": "r²SCAN", "starting_structure": "a calculated one from the Materials Project"}, "ground_state": {"method": "r²SCAN", "program": "dft", "energy_above_hull_meV_per_atom": 45}, "notes_on_the_results": {"notes": ["By their coarse meshes of k-points, the list's energies can be several meV off.", "The magnetic order is undecided, since the lowest states are too close to rank with confidence. One of them has a net moment of 1.7 μB per formula unit, and the values are for another. Spins are opposed in half of the Fe–Fe pairs at 6.55 Å and in all at 8.44 Å. The spins form (101) layers 0.9 to 4.7 Å apart, two up and two down. With its spins parallel, the net moment is 1.73 μB per formula unit, which counts the spin outside the spheres too.", "This is the lowest state found from nine collinear starts. The list's distances and energies, per Fe, are from rougher runs with fewer k-points, on the structure relaxed from parallel spins. With the two compared states relaxed and with the full k-points, this state lies 2.1 meV per Fe below parallel spins. The list leaves out further states, from +16.2 up."]}}